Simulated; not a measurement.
{"formula": "NaNO2", "space_group": "Imm2", "property": "the elastic constants, and the bulk, shear and Young's moduli, in a hybrid", "method": {"name": "small strains in a hybrid, starting from the crystal as relaxed in B3LYP", "program": "dft", "run_in": "B3LYP", "as_run": ["The DFT code strained the relaxed crystal in B3LYP. Its stresses are corrected for a coarse k-mesh by runs of r²SCAN."], "by_quantity": ["bulk modulus: B3LYP, Hill's mean"], "in_general": "The crystal is strained slightly along each independent direction, in the hybrid that relaxed it and its own magnetic order. Each cell's atoms are relaxed on a coarse k-mesh, and r²SCAN's change of stress on a fine one corrects for that, except in a magnetic or correlated insulator, or where a strain nearly closes r²SCAN's gap. The moduli are Hill's means at 0 K. The DFT code relaxes the crystal and each strained cell's atoms, and gives the stresses. Our own scripts combine them and fit the constants."}, "notes": ["The DFT code strained the relaxed crystal in B3LYP. Its stresses are corrected for a coarse k-mesh by runs of r²SCAN."], "structure": {"cell": {"a": 3.607, "b": 5.415, "c": 5.596}, "sites": [["Na", "2a", 0, 0, 0], ["N", "2a", 0, 0, 0.4631], ["O", "4d", 0, 0.1943, 0.5836]], "relaxed_in": "B3LYP", "starting_structure": "a measured one from the Crystallography Open Database"}, "values": {"bulk_modulus_in_GPa": 26, "shear_modulus_in_GPa": 13, "Young's_modulus_in_GPa": 33}, "notes_on_the_results": {"notes": ["Elastic constants in GPa (atoms relaxed under strains of about 1%, x along a and y in the plane of a and b): C₁₁ = 32.5, C₁₂ = 17.7, C₁₃ = 12.6, C₂₂ = 67.1, C₂₃ = 14.8, C₃₃ = 58.5, C₄₄ = 12.5, C₅₅ = 7.0, C₆₆ = 11.7.", "A polycrystal, by Hill's mean: bulk modulus 26.3 GPa, shear modulus 12.7 GPa, Young's modulus 32.8 GPa, Poisson's ratio 0.29.", "Held at the hybrid's lattice and not its own, and with its atoms relaxed, r²SCAN gives a bulk modulus of 23.1 GPa and a shear modulus of 12.1 GPa."]}, "run_times": {"this_calculation": ["r²SCAN relaxation in a fixed cell for the elastic constants, 7 runs (4 atoms, 320 k-points): from 10 s (5 steps) to 31 s (6 steps) on 4 vCPUs, summing to 2.2 min.", "B3LYP relaxation in a fixed cell for the elastic constants, 6 runs (4 atoms, 5×5×5 k-mesh): from 17 s (2 steps) to 2.3 min (3 steps) on 16 vCPUs, summing to 4.6 min.", "r²SCAN single point for the elastic constants, 12 runs (4 atoms): from 2 s (5×5×5 k-mesh) to 4 s (320 k-points) on 4 vCPUs (Intel Xeon), summing to 40 s.", "Together these used 86 vCPU-minutes."]}}